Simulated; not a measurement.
{"formula": "Hf5N2", "space_group": "C2/c", "property": "vacancy", "of": {"defect": "Hf vacancy", "site": ["Hf", "8f", 0.1024, 0.4258, 0.9634], "charge": 0}, "method": {"name": "r²SCAN supercell, relaxed in a fixed cell", "program": "dft", "known_error": "In 25 pure metals the vacancy's energy was 0.3 eV from the measured one on average and up to 1.1 eV off; no alloy or metallic compound was checked, and of magnetic compounds only two oxides, whose O vacancies were 0.3 and 0.9 eV too high."}, "notes": ["It is in a supercell of 84 atoms that repeats every 11.6 Å.", "Its cell was run without spin, so no moment was looked for.", "In the compound the chemical potential of Hf is at most its element's, and wherever it is lower, the vacancy costs less by as much.", "An element's sites are numbered in the order in which the structure lists them.", "The values leave out spin–orbit coupling."], "structure": {"cell": {"a": 14.201, "b": 5.502, "c": 6.095, "beta": 104.47}, "sites": [["Hf", "4e", 0, 0.0885, 0.25], ["Hf", "8f", 0.1024, 0.4258, 0.9634], ["Hf", "8f", 0.2027, 0.0749, 0.6394], ["N", "8f", 0.1507, 0.2478, 0.3018]], "relaxed_in": "r²SCAN", "starting_structure": "a calculated one from the Alexandria database"}, "values": {"formation_energy_with_its_atom_put_in_its_element_eV": 3.72, "the_same_with_no_atom_moved_eV": 4.14, "element_as": "hcp Hf (space group P6_3/mmc)", "change_of_net_moment_muB": null}, "ground_state": {"method": "r²SCAN", "program": "dft", "energy_above_hull_meV_per_atom": 24, "magnetic_order": "none"}, "notes_on_the_results": {"notes": ["Of the sites that DFT relaxed, the cheapest is Hf2.", "Relaxing moves the nearest atoms: 2 N by 0.03 Å outwards on average.", "A learned potential (PET-OMat) gave DFT its first guesses, and found no other low minimum by pushing the atoms around this vacancy. Also relaxed: Hf1, 0.11 eV higher (its largest move is N's 0.10 Å); Hf3, 0.51 eV higher (its largest move is N's 0.12 Å). Part of that comparison is only on the relaxation's coarser k-points."]}, "run_times": {"this_property": ["The learned potential PET-OMat, relaxations of a supercell with a vacancy (83 atoms, 3 defect positions): 36 s on 16 vCPUs (AMD EPYC).", "r²SCAN relaxation in a fixed cell, 4 runs (12 k-points): from 2.4 min (83 atoms, 5 steps) to 4.2 min (84 atoms, 5 steps) on 16 vCPUs (Intel Xeon), summing to 14 min.", "r²SCAN single point, 2 runs: 1.8 min (14 atoms, 600 k-points) and 2.3 min (83 atoms, 12 k-points) on 16 vCPUs (AMD EPYC).", "r²SCAN single point, 2 runs: 11 s (14 atoms, 72 k-points) and 8.8 min (83 atoms, 12 k-points) on 4 vCPUs (Intel Xeon).", "r²SCAN single point (83 atoms, 12 k-points): 5 s on one H100 GPU.", "r²SCAN single point (83 atoms, 100 k-points): 5.8 min on 32 vCPUs (AMD EPYC).", "r²SCAN single point (83 atoms, 100 k-points): 11 min on 16 vCPUs (Intel Xeon).", "Together these used 12 vCPU-hours and 5 s of an H100.", "Its runs, timed or not, include those on the perfect crystal, but not any shared ones behind its element's energy."]}}